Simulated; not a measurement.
{"formula": "Rb3Ac2USe6", "space_group": "C2/m", "property": "band gap", "method": {"name": "HSE06, without phonons or spin–orbit coupling", "program": "dft", "known_error": "We have no test on such magnets, and in our tests on four magnetic dioxides of actinides HSE06 missed the measured gap by 0.3 eV on average."}, "notes": ["The least direct gap is taken within one spin.", "HSE06's band edges were sought on its k-mesh, at points where the ground state's bands lie at or near their edges, and where its own levels pointed to a narrower gap. So a place that symmetry doesn't fix is usually taken from those bands, and is only rough.", "HSE06 with spin–orbit coupling isn't set up here for magnets.", "Spin–orbit coupling, which is left out, splits a partly filled f shell, and may change this gap markedly.", "Coordinates of k are in the reciprocal axes of the conventional cell.", "The remaining notes are on the crystal's structure and ground state.", "A partly filled 5f shell has several states in r²SCAN, and a calculation can end in one that is up to 0.1 eV per atom above the lowest, with another gap and another ranking of the magnetic orders.", "The ground state's moments on uranium are the spins alone, without the orbital moments that spin–orbit coupling brings. The real moments on uranium, and their order, may be quite different, or they may vanish.", "r²SCAN puts the filled 5f levels of uranium too high and the empty ones too low, so the real gap may be much wider than r²SCAN's.", "The ground state's two gaps alone don't show whether spin–orbit coupling has inverted the bands.", "r²SCAN+rVV10 can choose the wrong magnetic order, or give one to a crystal that really has none."], "caution": "The crystal's structure or ground state is in some doubt; see the notes after the results.", "values": {"band_gap_eV": 1.44, "gap_type": "indirect, but nearly direct", "valence_top_at": "near k = (0.64, 0, −0.52)", "conduction_bottom_at": "zone-boundary point k = (0, 1, 0)", "least_direct_gap_eV": 1.47, "least_direct_gap_at": "zone-boundary point k = (0, 1, 0)", "band_gap_with_spin_orbit_eV": null}, "structure": {"cell": {"a": 7.803, "b": 13.515, "c": 8.328, "beta": 108.22}, "sites": [["Rb", "2a", 0, 0, 0], ["Rb", "4g", 0, 0.3318, 0], ["Ac", "4h", 0, 0.1665, 0.5], ["U", "2d", 0, 0.5, 0.5], ["Se", "4i", 0.2477, 0, 0.7083], ["Se", "8j", 0.2304, 0.339, 0.7081]], "relaxed_in": "r²SCAN+rVV10", "starting_structure": "a calculated one from the Alexandria database"}, "ground_state": {"method": "r²SCAN+rVV10", "program": "dft", "energy_above_hull_meV_per_atom": 7, "band_gap_eV": 0.49, "band_gap_with_spin_orbit_eV": 0.31, "magnetic_order": "ferromagnetic", "kind_of_order_is_decided_in_this_method": false}, "notes_on_the_results": {"notes": ["Both edges belong to the majority spin.", "The remaining notes are on the crystal's structure and ground state.", "The magnetic order is undecided, since the lowest states are too close to rank with confidence.", "The gap depends on the order: in r²SCAN+rVV10 and on the same k-points, another state, with opposed spins and no net moment, has a gap that is 0.06 eV wider."]}, "run_times": {"this_property": ["HSE06 single point with band energies, 2 runs (12 atoms, 18 k-points, bands at 6 k-points, spin-polarised): 10 to 12 min each on 32 vCPUs (Intel Xeon).", "PBEsol+U single point, 2 runs (12 atoms, 8 k-points, spin-polarised): 14 s to 2.3 min each on 4 vCPUs (AMD EPYC).", "PBEsol+U search for the lowest filling of the orbitals (12 atoms, 8 k-points, spin-polarised, light settings): 1.9 min on 4 vCPUs (AMD EPYC).", "Together these used 12 vCPU-hours."]}}